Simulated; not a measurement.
{"material": "amorphous Sn₈₀Hf₂₀ oxide", "nominal_atomic_percent": {"Hf": 6.67, "O": 66.67, "Sn": 26.67}, "how_its_cells_were_made": "The learned potential PET-MAD-S 1.6 cooled 6 melts of about 102 atoms (starting temperature 3400 to 3800 K) at 76 to 83 K/ps, with its pressure corrected to DFT's, to 45% of their starting temperature, and then to 300 K in a few ps. VASP, in r²SCAN+rVV10 without spin, then relaxed each glass's atoms and volume at 0 K. Springs kept the hot anions from pairing. So fast a quench leaves more disorder than a real glass has, and the composition may really crystallise or unmix.", "cell": "Number 1 of 6. One cell's values scatter about the glass's.", "atoms_in_the_cell": {"Hf": 7, "O": 68, "Sn": 27}, "structure": {"method": "A learned potential's quench, last relaxed in r²SCAN+rVV10 by our DFT code.", "cubic_cell_side_angstrom": 10.832, "positions_angstrom": {"Hf": [[9.53, 1.04, 5.53], [0.52, 6.19, 0.5], [2.08, 8.12, 2.9], [10.46, 8.5, 9.41], [8.06, 5.63, 8.74], [8.02, 8.91, 6.99], [10.29, 10.02, 1.4]], "O": [[3.41, 9.95, 6.5], [8.99, 0.33, 2.7], [8.62, 3.66, 8.97], [2.18, 2.7, 2.89], [9.71, 8.75, 3.13], [8.16, 2.4, 4.55], [10.79, 1.97, 9.26], [9.02, 7.11, 9.68], [1.13, 8.11, 5.14], [0.73, 6.52, 2.98], [0.84, 4.41, 1.52], [3.66, 6.06, 9.87], [10.65, 2.03, 3.97], [10.11, 8.22, 7.16], [6.45, 10.37, 1.81], [8.0, 1.08, 10.47], [9.92, 2.89, 6.42], [5.67, 2.12, 5.51], [3.19, 0.07, 4.06], [3.53, 4.78, 2.83], [2.41, 6.96, 1.22], [9.83, 5.36, 7.32], [4.3, 7.44, 7.18], [6.0, 5.56, 8.72], [7.18, 4.33, 6.64], [5.22, 3.76, 0.67], [2.73, 3.19, 10.67], [2.64, 2.46, 5.49], [5.46, 6.51, 1.69], [6.02, 9.45, 6.99], [10.36, 10.37, 10.17], [4.9, 1.88, 3.02], [5.46, 10.83, 9.9], [6.2, 8.1, 10.62], [3.69, 8.72, 9.59], [8.33, 10.02, 5.25], [8.45, 9.05, 0.85], [7.52, 7.48, 2.9], [8.24, 9.66, 8.84], [9.4, 6.24, 1.31], [4.42, 3.87, 7.67], [6.12, 2.84, 9.37], [3.32, 0.83, 1.33], [5.99, 7.09, 5.09], [0.36, 1.24, 1.45], [3.6, 7.56, 4.11], [1.12, 4.85, 5.2], [0.6, 0.16, 5.11], [0.24, 4.61, 9.99], [0.99, 6.98, 9.5], [1.19, 9.88, 2.56], [4.65, 1.11, 7.59], [9.5, 4.46, 3.51], [9.31, 6.42, 5.16], [6.58, 4.78, 3.86], [1.69, 3.5, 7.92], [5.66, 9.84, 4.15], [10.18, 0.03, 7.23], [9.5, 3.1, 0.73], [3.77, 8.93, 1.85], [0.16, 8.28, 0.6], [4.29, 5.12, 5.46], [1.49, 9.06, 8.22], [7.95, 1.27, 7.34], [7.47, 7.04, 7.27], [7.36, 2.66, 1.98], [1.96, 6.13, 7.13], [7.45, 5.2, 10.73]], "Sn": [[9.3, 2.45, 2.58], [4.55, 4.23, 9.66], [3.72, 2.79, 1.57], [8.86, 4.33, 5.43], [10.62, 3.71, 8.22], [0.87, 9.61, 6.46], [7.57, 3.15, 10.81], [5.67, 5.9, 6.77], [4.26, 7.54, 0.43], [4.98, 5.99, 3.6], [9.48, 6.74, 3.21], [2.71, 7.32, 8.51], [7.05, 10.05, 10.69], [3.93, 1.06, 5.69], [9.24, 0.74, 8.92], [0.68, 2.85, 0.16], [1.58, 4.59, 3.31], [6.31, 2.46, 7.43], [0.24, 6.58, 6.18], [7.76, 9.55, 3.27], [7.52, 6.99, 0.86], [2.74, 4.2, 6.46], [1.43, 0.92, 3.31], [4.58, 10.65, 2.48], [4.72, 8.62, 5.49], [6.38, 2.87, 3.75], [4.63, 10.06, 8.34]]}}, "density": {"method": "The volume that VASP's r²SCAN+rVV10 gave after the learned potential's quench.", "known_error": "It was 4% from the measured density (root mean square) in 45 oxide glasses and dense films.", "g_per_cm3": 7.24}, "thermal_conductivity": {"method": "Calculated by the harmonic theory of Allen and Feldman, in r²SCAN+rVV10 without spin, by our plane-wave PAW DFT code. That relaxed the cell's atoms again at its volume, to 0.003 eV/Å, and found its force constants by perturbation theory, at 500 eV and Γ. They were interpolated to 4×4×4 wavevectors, with the long-ranged forces of the Born charges. A mode's diffusivity sums its couplings to the others by the heat flux, and we gave that sum's delta function a Gaussian's standard deviation of 1.1 meV, which is four spacings of the lower half of the modes. The modes have Bose–Einstein statistics, and the structure is frozen at every temperature. Anharmonicity, the long free paths of sound waves, any electrons' heat and a film's interfaces are left out.", "known_error": "It usually reads low, and it failed its check on films. For about 55 bulk oxide glasses at room temperature, it gave a median 0.8 of the measured value, and 0.65 to 1.1 for eight in ten. About a quarter of those were measured as diffusivities, which we multiplied by our own heat capacities. For 19 oxide and nitride films the median was 0.8 too, but that range was 0.5 to 1.6, and it predicted the changes between one laboratory's films no better than assuming none. In–Zn and In–Ga–Zn oxides read 0.45 to 0.75, and no oxide of Hf or Zr could be checked. Other temperatures are nearly unchecked, and the cold values can be much lower still, as Si₃N₄'s was at 100 K.", "at_300_k_w_per_m_k": 0.822, "along_x_y_and_z_at_300_k_w_per_m_k": [0.775, 0.795, 0.896], "by_temperature_w_per_m_k": {"100 K": 0.423, "150 K": 0.578, "200 K": 0.689, "250 K": 0.767, "300 K": 0.822, "400 K": 0.891, "500 K": 0.928, "600 K": 0.951}}, "dielectric_response": {"method": "Perturbation theory in r²SCAN+rVV10 by our DFT code, on a shifted 2×2×2 mesh, with the ions' part from the harmonic modes at Γ. One soft mode can dominate that part in a cell.", "known_error": "These weren't themselves checked against measurements. In 356 oxide cells both constants were a median 2% above those of a method in VASP, whose static constant erred by about 25% against measured oxides. That one was 1.6 to 1.8 times too high for five of nine films with much La or Zr, and only 0.4 to 0.6 of the four highest measured constants, those of Nb₂O₅, SrTa₂O₆, LaLuO₃ and a bismuth borate.", "electronic_dielectric_constant": 4.36, "static_dielectric_constant": 18.0, "mean_born_charges_e": {"Hf": 4.93, "O": -2.17, "Sn": 4.19}}, "run_times": ["r²SCAN+rVV10 relaxation, perturbation theory with a field and Allen–Feldman sums in our DFT code (102 atoms): 634 s on 16 vCPUs (AMD EPYC)."]}